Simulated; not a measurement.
{"material": "Pd(001) on LaInO₃(010) (orthorhombic perovskite structure)", "family": "metal films on oxides and halides", "design": {"metal": "Pd(001)", "substrate": "LaInO3(010)"}, "interface": "Pd(001) on LaInO₃(010) (orthorhombic perovskite structure)", "metal_structure": "fcc", "model": "A clean film on a clean face, at 0 K. It is strained to a common cell with at least six of its atoms to a layer, and never to a smaller one or a multiple of that, even where the two lattices match, so it usually meets the face at many different sites. The work of adhesion is the work to part them, or twice the metal's surface energy if that is less. The contact angle follows from it by the Young–Dupré equation.", "method": "r²SCAN+rVV10 with PAW at 450 eV, in the DFT code. The learned potential PET-MAD searched for the face's reconstruction and the film's placing, and DFT relaxed the lowest that it found, with the ceramic's lower half held and the film's outer layers rigid. There is no dipole correction. The ceramic's surface energy is that of the lowest reconstruction that PET-MAD found in short searches of the face's smallest cell and of larger ones, by r²SCAN+rVV10, with its own PAW datasets and a smooth cutoff centred on 540 eV. It was relaxed on the slab's top, and the underside's share was taken off, so that the value is for a slab with it on both faces. A longer search might lower it. Each material's crystal, the ceramic's surface energy, the metal's and an insulator's band edges were calculated once beforehand, and aren't among this design's timed runs. The crystals and edges are from the DFT code, and a surface energy whose method isn't given above is from the DFT code.", "check_against_measurements": {"summary": "The work of adhesion was compared with published wetting, mostly read at second hand (Harding 1970, Ogino 1973, Li 1992, Gladkikh 2015, and others). Nearly all is of liquid drops, whose works were divided by 0.78, the median ratio of the liquids' measured tensions to the calculated surface energies. On 46 pairs, changes were 0.73 J/m² off, against 0.84 for predicting none, but changes of substrate alone were no better than predicting none, and Fe, Co and Ni on silica came out about 1 J/m² too low. So the least change is supported only for a change of metal. A single contact angle, fitted to all pairs, does better, at 0.60. Pairs that reacted in the laboratory were left out, though some are allowed here, such as Ti on MgO. The angle was not scored, and the height and the barrier are unchecked. Three pairs that were found later, on Y₂O₃ and BaTiO₃, were missed by 0.4 to 0.6 J/m², and leave those figures nearly as they are. Only 16 of the listed crystals were compared, so the rest are unchecked, as are films of Sb, Bi and compounds.", "properties": {"work of adhesion": {"bar": "missed, with an error in a change of 0.73 J/m² where at most 0.45 was allowed, and 73% of signs right where 80% were needed", "least_change_taken_as_resolved": "0.8 J/m²"}}, "failed": {"a work of adhesion's change between two substrates": "an error in a change of 0.68 J/m², against a bar of 0.45 and 0.60 for predicting no change"}}, "warnings": ["This face is polar, so half of its outermost plane was moved to the slab's other side. A real one may be compensated otherwise."], "caution": "Some of these results are doubtful; see the notes after them.", "work_of_adhesion_J_per_m2": null, "work_to_part_J_per_m2": null, "work_to_part_before_sides_relax_J_per_m2": null, "work_to_part_by_PET_MAD_J_per_m2": null, "given_back_as_sides_relax_J_per_m2": null, "contact_angle_degrees": null, "metal_surface_energy_J_per_m2": 2.1, "ceramic_surface_energy_mean_of_both_faces_J_per_m2": 1.62, "first_layer_above_highest_ceramic_atom_angstrom": 1.69, "first_layer_to_nearest_ceramic_atom": {"Pd–In": {"least_angstrom": 2.46, "mean_angstrom": 2.93, "film_atoms": 9, "film_atoms_near_the_least": 5, "near_means_within_angstrom": 0.35}, "Pd–O": {"least_angstrom": 2.05, "mean_angstrom": 2.73, "film_atoms": 9, "film_atoms_near_the_least": 4, "near_means_within_angstrom": 0.35}, "Pd–La": {"least_angstrom": 3.66, "mean_angstrom": 3.97, "film_atoms": 9, "film_atoms_near_the_least": 7, "near_means_within_angstrom": 0.35}}, "in_the_top_angstrom_of_a_cell_of_the_bare_face": "1 In and 2 O, for the reconstruction under the film", "area_angstrom2": 67.9, "film_principal_strains": [0.0166, -0.0205], "angle_as_laid_between_film_shortest_in_plane_bond_and_face_shortest_repeat_degrees": 46.1, "k_mesh": [3, 3, 1], "electron_barrier_with_HSE06_edges_eV": 2.52, "ceramic_HSE06_gap_on_its_mesh_eV": 4.39, "barrier_range_over_the_middle_atoms_eV": 0.43, "barrier_definition": "The bulk's HSE06 conduction edge, lined up on the electrostatic potential at the slab's middle atoms, less the slab's r²SCAN+rVV10 Fermi level. The range is the span of those atoms' line-ups. That span is between single sites of a thin, relaxed slab, and isn't the mean's error. In 173 test designs the innermost atoms alone moved the mean by at most about 0.25 eV.", "bulk_HSE06_and_r2SCAN_edges_seconds_on_16_CPUs": 162, "crystals": ["LaInO₃ is indexed in Pnma, with a = 5.934 Å, b = 8.219 Å, c = 5.718 Å, as DFT relaxed it. It started from the Crystallography Open Database's entry 2013696, which PET-MAD relaxed first."], "structure_relaxed_by_PET_MAD": {"cell_angstrom": [[5.718, 5.934, 0.0], [-5.718, 5.934, 0.0], [0.0, 0.0, 27.063]], "elements": ["In", "In", "O", "O", "O", "O", "La", "La", "La", "La", "O", "O", "O", "O", "O", "O", "O", "O", "In", "In", "In", "In", "O", "O", "O", "O", "La", "La", "La", "La", "O", "O", "O", "O", "O", "O", "O", "O", "In", "In", "Pd", "Pd", "Pd", "Pd", "Pd", "Pd", "Pd", "Pd", "Pd", "Pd", "Pd", "Pd", "Pd", "Pd", "Pd", "Pd", "Pd", "Pd", "Pd", "Pd", "Pd", "Pd", "Pd", "Pd", "Pd", "Pd", "Pd", "Pd", "Pd", "Pd", "Pd", "Pd", "Pd", "Pd", "Pd", "Pd"], "positions_angstrom": [[3.535, 3.73, 5.789], [-2.183, 3.73, 5.789], [-2.597, 8.63, 7.614], [3.12, 8.63, 7.614], [2.039, 4.928, 6.156], [-3.679, 4.928, 6.156], [-2.805, 6.284, 7.884], [2.913, 6.284, 7.884], [0.484, 3.444, 7.538], [0.484, 9.379, 7.538], [-0.464, 8.86, 5.5], [-0.464, 2.926, 5.5], [5.035, 5.474, 7.747], [-0.682, 5.474, 7.747], [1.74, 4.758, 9.297], [-3.978, 4.758, 9.297], [1.119, 1.79, 9.297], [1.119, 7.725, 9.297], [2.85, 2.972, 9.856], [-2.891, 2.954, 9.882], [0.023, -0.015, 9.783], [0.023, 5.925, 9.787], [-1.745, 7.086, 10.265], [3.966, 7.076, 10.256], [-1.156, 10.126, 10.413], [-1.163, 4.167, 10.407], [3.03, 5.538, 11.978], [-2.617, 5.435, 11.966], [-0.16, 8.575, 11.904], [-0.019, 2.628, 11.869], [2.153, 3.346, 11.822], [2.059, 9.238, 11.854], [-4.909, 6.187, 11.842], [0.738, 6.258, 11.866], [-1.212, 10.102, 13.448], [-0.876, 4.176, 13.429], [-1.595, 7.008, 13.499], [4.349, 7.109, 13.45], [5.947, 5.647, 13.742], [0.183, 5.943, 13.868], [-2.165, 13.71, 15.216], [0.084, 12.339, 16.077], [-3.734, 16.227, 15.512], [-3.75, 11.749, 15.664], [-1.667, 10.028, 15.486], [-5.428, 14.075, 15.603], [-0.542, 15.739, 15.457], [1.802, 14.406, 15.644], [-2.112, 18.412, 15.471], [-1.911, 16.211, 17.636], [-0.028, 14.319, 17.691], [2.081, 12.275, 17.672], [-3.62, 14.147, 17.521], [-1.898, 12.131, 17.687], [0.158, 10.166, 17.636], [-5.678, 12.162, 17.561], [-3.739, 10.163, 17.7], [-1.78, 8.29, 17.598], [-1.828, 14.193, 19.617], [0.077, 12.214, 19.617], [-3.734, 16.171, 19.617], [-3.734, 12.214, 19.617], [-1.828, 10.236, 19.617], [-5.64, 14.193, 19.617], [0.077, 16.171, 19.617], [1.983, 14.193, 19.617], [-1.828, 18.149, 19.617], [-1.828, 16.171, 21.563], [0.077, 14.193, 21.563], [1.983, 12.214, 21.563], [-3.734, 14.193, 21.563], [-1.828, 12.214, 21.563], [0.077, 10.236, 21.563], [-5.64, 12.214, 21.563], [-3.734, 10.236, 21.563], [-1.828, 8.258, 21.563]]}, "structure_relaxed_by_DFT": {"cell_angstrom": [[5.718, 5.934, 0.0], [-5.718, 5.934, 0.0], [0.0, 0.0, 27.063]], "elements": ["In", "In", "O", "O", "O", "O", "La", "La", "La", "La", "O", "O", "O", "O", "O", "O", "O", "O", "In", "In", "In", "In", "O", "O", "O", "O", "La", "La", "La", "La", "O", "O", "O", "O", "O", "O", "O", "O", "In", "In", "Pd", "Pd", "Pd", "Pd", "Pd", "Pd", "Pd", "Pd", "Pd", "Pd", "Pd", "Pd", "Pd", "Pd", "Pd", "Pd", "Pd", "Pd", "Pd", "Pd", "Pd", "Pd", "Pd", "Pd", "Pd", "Pd", "Pd", "Pd", "Pd", "Pd", "Pd", "Pd", "Pd", "Pd", "Pd", "Pd"], "positions_angstrom": [[3.535, 3.73, 5.789], [-2.183, 3.73, 5.789], [-2.597, 8.63, 7.614], [3.12, 8.63, 7.614], [2.039, 4.928, 6.156], [-3.679, 4.928, 6.156], [-2.805, 6.284, 7.884], [2.913, 6.284, 7.884], [0.484, 3.444, 7.538], [0.484, 9.379, 7.538], [-0.464, 8.86, 5.5], [-0.464, 2.926, 5.5], [5.035, 5.474, 7.747], [-0.682, 5.474, 7.747], [1.74, 4.758, 9.297], [-3.978, 4.758, 9.297], [1.119, 1.79, 9.297], [1.119, 7.725, 9.297], [2.856, 2.976, 9.83], [-2.881, 2.966, 9.86], [0.029, -0.005, 9.753], [0.024, 5.929, 9.758], [-1.724, 7.109, 10.29], [3.986, 7.101, 10.273], [-1.159, 10.148, 10.396], [-1.163, 4.188, 10.405], [3.039, 5.553, 11.919], [-2.592, 5.466, 11.939], [-0.136, 8.595, 11.836], [0.002, 2.648, 11.834], [2.153, 3.365, 11.802], [2.062, 9.281, 11.844], [-4.87, 6.205, 11.802], [0.758, 6.269, 11.836], [-1.199, 10.097, 13.431], [-0.82, 4.19, 13.45], [-1.561, 7.036, 13.506], [4.371, 7.12, 13.418], [5.964, 5.636, 13.679], [0.236, 5.977, 13.834], [-2.075, 13.923, 15.129], [0.012, 12.324, 16.007], [-3.833, 16.197, 15.469], [-3.703, 12.019, 15.641], [-1.848, 10.084, 15.43], [-5.581, 14.12, 15.55], [-0.239, 15.771, 15.441], [1.877, 14.209, 15.563], [-2.069, 18.251, 15.445], [-1.91, 16.161, 17.477], [0.008, 14.287, 17.626], [2.029, 12.195, 17.595], [-3.707, 14.166, 17.455], [-1.928, 12.168, 17.622], [0.059, 10.156, 17.54], [-5.712, 12.14, 17.474], [-3.765, 10.175, 17.508], [-1.847, 8.25, 17.53], [-1.862, 14.178, 19.491], [0.044, 12.2, 19.491], [-3.768, 16.156, 19.491], [-3.768, 12.2, 19.491], [-1.862, 10.222, 19.491], [-5.674, 14.178, 19.491], [0.044, 16.156, 19.491], [1.95, 14.178, 19.491], [-1.862, 18.134, 19.491], [-1.862, 16.156, 21.437], [0.044, 14.178, 21.437], [1.95, 12.2, 21.437], [-3.768, 14.178, 21.437], [-1.862, 12.2, 21.437], [0.044, 10.222, 21.437], [-5.674, 12.2, 21.437], [-3.768, 10.222, 21.437], [-1.862, 8.244, 21.437]]}, "notes_on_the_results": {"warnings": ["The film wasn't laid on the reconstruction whose surface energy is given, but on a costlier one. On the lower one its height, its structure and any barrier could differ a good deal."], "why_null": "Values of work_of_adhesion_J_per_m2, work_to_part_J_per_m2, work_to_part_before_sides_relax_J_per_m2, work_to_part_by_PET_MAD_J_per_m2, given_back_as_sides_relax_J_per_m2 and contact_angle_degrees that aren't known to be sound are left out."}, "run_times": ["search of a film's placings with PET-MAD (76 atoms): 83 s on 16 vCPUs (AMD EPYC).", "r²SCAN+rVV10 relaxation of a slab, 5 runs (36 to 76 atoms): 42 to 191 s each on 16 vCPUs (AMD EPYC).", "r²SCAN+rVV10 levels of a slab (76 atoms): 78 s on 16 vCPUs (AMD EPYC)."]}